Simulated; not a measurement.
{"property": "hyperfine couplings of a paramagnetic defect, as ESR and ENDOR would see them", "host": "hafnon, HfSiO₄", "formula": "HfSiO4", "defect": "B on a site of Si next to a vacancy of O", "symbol": "B_Si–v_O", "charge": 2, "spin_S": "1/2", "method": "Every coupling is calculated by DFT, and not measured, in the plane-wave PAW program VASP 6.6.1 (a patched build), with the tensors as in Szász, Hornos, Marsman and Gali (Phys. Rev. B 88, 075202). Each is under its method's name: the screened hybrid HSE06; DD-PBE0, an unscreened hybrid with a share of 1/ε∞ = 0.269 of exact exchange (with ε∞ from r²SCAN in our DFT code); the meta-GGA r²SCAN; or the GGA PBEsol. With less exact exchange a trapped carrier tends to spread further. The cell has 180 sites, on r²SCAN's lattice from our DFT code, with the Γ point alone, a cutoff of 400 eV and the PAW files B, Hf_sv, O and Si_GW. The starting structure and the spin came from an earlier search over sites, shapes and spins, in r²SCAN and HSE06 in our DFT code. HSE06 relaxed it at that spin, aiming at forces under 0.05 eV/Å. Each method was then made self-consistent at that one structure and spin, from HSE06's orbitals. The contact term includes VASP's perturbative term for the core's polarisation at B and O, which VASP finds with a GGA's potential in every method. It leaves out the frozen core's polarisation at Hf and Si. No quadrupole coupling is given for Hf, as the field gradient there depends too much on the PAW file or on spin–orbit coupling. The calculation is scalar-relativistic, with no spin–orbit coupling, and so has no g shift and no orbital term. It has no vibrations either. Nuclear spins, moments and abundances are from EasySpin's table, after Stone (IAEA INDC(NDS)-0658 and 0650).", "lab_check": "For nuclei other than transition-metal guests' own, the method passed its check against 73 measured couplings of 45 centres: HSE06's median error in a coupling's size was 7%, with 65 within 30%. DD-PBE0's was 7%, r²SCAN's 10% and PBEsol's 19%. HSE06's median error in 16 measured quadrupole couplings' sizes was 8%, and 58 of 71 centres had the point group of their source's model. Signs weren't checked, and many of the measured values were read from abstracts or from others' tables. Another 8 measured centres have no finished calculation.", "known_error": "In tests in HSE06 on a few centres, the largest coupling of the atom with the most spin changed by up to 7% in a cell twice as large (5 centres, in SiC, AlN, Si₃N₄ and HfO₂), by up to 3% with a higher cutoff and finer grids (9 centres), and by under 1% when relaxed further (10). In the first two of those tests, weaker couplings changed by up to 11% and 6%. All of those were at the Γ point. For five more centres in smaller cells of InGaZnO₄, In₂O₃ and ZnO, three of them at a mean-value point, the higher cutoff and finer grids changed none by over 4%. In narrower gaps the spin reaches further, and the errors are larger: for Se⁺ in Si, in PBEsol, 512 sites on a mesh changed the nearest Si's coupling by about 20%, and a weaker one by over a factor of two. Each PAW file was tested on a few small radicals or free ions, against all-electron X2C in PySCF in the same functional, with the coupling's operator by our own code. Each isotope below has VASP's error in a for the worst test with s-like spin, and for the worst with pure p or d spin, whose a comes from polarisation alone, where there was such a test. Those errors are percentages of the all-electron HSE06 value, and a positive one lies on the side away from zero. With p or d spin, much of r²SCAN's and PBEsol's difference from HSE06 in a is this error in the core's treatment, so b and the atoms' spins compare the functionals more fairly. The field gradients weren't tested in that way. Quadrupole couplings of B, Zn, Ga, Ge and In may be somewhat off. Searching 61 defects again, with three times the random moves, found a lower state at 7 of their 183 stable charges (4%).", "definitions": "Couplings are for H = S·A·I, with the state's whole spin S, and include the sign of the isotope's magnetic moment. The isotropic part a is the contact term. The axial part b is half of the dipolar principal value of largest size, so an axial tensor has a + 2b along its axis and a − b across it. At g = 2, 28.0 MHz splits a line by 1 mT. Vzz is the electric field gradient's principal value of largest size, and η is |Vxx − Vyy|/|Vzz|. In the methods other than HSE06, b and Vzz are from the principal values whose axes lie nearest to HSE06's. An atom's spin is the net spin, in electrons, of all the space that is nearer to it than to any other atom, so a vacancy's is shared among its neighbours. The parts by angular momentum are those within its PAW sphere, which misses much of a diffuse orbital and can take in some of a neighbour's. Places are in Å from the defect's middle. They and the axes are in the Cartesian frame of the primitive cell below. A small v is a vacancy.", "structure_in_HSE06": {"in_words": "One B lies 0.42 Å from a 4-fold site of Si, with 3 O at 1.34 to 1.41 Å. A 3-fold site of O is empty, 2.01 Å from the B.", "atoms_as_element_x_y_z_spin": ["B 0.00 0.69 -0.73 -0.02", "O 1.15 0.54 -1.39 0.06", "O -1.15 0.54 -1.39 0.06", "O 0.00 1.07 0.63 0.75", "Hf 0.00 -2.99 1.13 0.00", "O 0.00 -1.56 2.91 0.00", "Hf 0.00 0.55 2.81 -0.01", "Hf 0.00 0.52 -3.40 0.00", "O -1.98 0.51 2.17 0.06", "O 1.98 0.51 2.17 0.06", "O -1.18 -2.71 -0.71 0.00", "O 1.19 -2.71 -0.71 0.00", "O 0.00 2.59 -2.93 0.00"]}, "spin_on_all_atoms_by_element": {"HSE06": {"B": -0.02, "Hf": -0.01, "O": 1.03, "Si": 0.0}, "DD-PBE0": {"B": -0.02, "Hf": -0.01, "O": 1.03, "Si": 0.0}, "r²SCAN": {"B": -0.02, "Hf": -0.01, "O": 1.03, "Si": 0.0}, "PBEsol": {"B": -0.01, "Hf": -0.01, "O": 1.02, "Si": 0.0}}, "isotopes": {"¹¹B": {"I": "3/2", "γ/2π_MHz/T": 13.663, "Q_barn": 0.04059, "natural_abundance_percent": 80.1, "tests_on_radicals": {"with s-like spin": {"all_electron_a_in_HSE06_MHz": 375, "VASP's_error_percent": {"HSE06": 1, "r²SCAN": 2, "PBEsol": 4}}, "with pure p spin": {"all_electron_a_in_HSE06_MHz": -22.0, "VASP's_error_percent": {"HSE06": 99, "r²SCAN": -81, "PBEsol": 5}}, "VASP's_error_in_b_in_HSE06_percent": 2}}, "¹⁷O": {"I": "5/2", "γ/2π_MHz/T": -5.774, "Q_barn": -0.0256, "natural_abundance_percent": 0.038, "tests_on_radicals": {"with s-like spin": {"all_electron_a_in_HSE06_MHz": -275, "VASP's_error_percent": {"HSE06": 3, "r²SCAN": 15, "PBEsol": 6}}, "with pure p spin": {"all_electron_a_in_HSE06_MHz": -58.8, "VASP's_error_percent": {"HSE06": 5, "r²SCAN": 69, "PBEsol": 19}}, "VASP's_error_in_b_in_HSE06_percent": 2}}, "¹⁷⁷Hf": {"I": "7/2", "γ/2π_MHz/T": 1.728, "Q_barn": 3.37, "natural_abundance_percent": 18.6, "tests_on_radicals": {"with pure d spin": "none", "with s-like spin": {"all_electron_a_in_HSE06_MHz": 511, "VASP's_error_percent": {"HSE06": 10, "r²SCAN": 10, "PBEsol": 12}}, "VASP's_error_in_b_in_HSE06_percent": -7}}, "²⁹Si": {"I": "1/2", "γ/2π_MHz/T": -8.465, "natural_abundance_percent": 4.6832, "tests_on_radicals": {"with s-like spin": {"all_electron_a_in_HSE06_MHz": -416, "VASP's_error_percent": {"HSE06": 1, "r²SCAN": -5, "PBEsol": 2}}, "with pure p spin": {"all_electron_a_in_HSE06_MHz": -145, "VASP's_error_percent": {"HSE06": 3, "r²SCAN": -15, "PBEsol": 8}}, "VASP's_error_in_b_in_HSE06_percent": -1}}}, "about_the_shells": "No symmetry was imposed on the runs. The approximate point group has those of the crystal's operations that keep the nearby atoms within 0.07 Å (0.2 Å in a flexible network, if its bonds match), and the main spins and their couplings within 15%, in HSE06 or on a mesh if one was run. Spins and tensors are averaged over it, since the supercell and its k-point often have less symmetry than the defect. Where they split like nuclei by more than that, the group found is too low. A shell is the nuclei of one element that lie about as far from the defect's middle and whose principal values match within about 5% of the largest, by symmetry or by chance. Its values are their mean, and its place, neighbours and axis are those of one of them. Only the defect's own atoms, those with the most spin and the most strongly coupled are given, and none that lies nearly as close to the defect's image in the next cell. The values are for one frozen structure, whose spin can be gathered on fewer atoms than ESR finds. A real centre that hops or tunnels between like distortions shows their average, and one on another of the host's sites may differ.", "approximate_point_group": "Cs", "shells": [{"nucleus": "¹¹B", "count": 1, "role": "the defect's own", "place_Å": "0.00 0.69 -0.73", "from_the_nearest_atom_with_the_most_spin_Å": 1.41, "neighbours": "3 O at 1.34 to 1.41 Å", "spin_on_each_atom": {"HSE06": -0.018, "DD-PBE0": -0.018, "r²SCAN": -0.02, "PBEsol": -0.012}, "spin_in_its_sphere_in_HSE06": {"s": -0.006, "p": -0.017}, "isotropic_a_MHz": {"HSE06": -27.0, "DD-PBE0": -27.7, "r²SCAN": -26.1, "PBEsol": -16.9}, "core's_part_of_a_in_HSE06_MHz": 2.23, "axial_b_MHz": {"HSE06": 4.57, "DD-PBE0": 4.69, "r²SCAN": 3.65, "PBEsol": 2.9}, "principal_values_in_HSE06_MHz": [-34.0, -29.3, -17.9], "axis_of_b_in_HSE06": "0.00 0.27 0.96", "quadrupole_coupling_eQVzz/h_MHz": {"HSE06": 3.16, "DD-PBE0": 3.19, "r²SCAN": 3.22, "PBEsol": 2.92}, "η_in_HSE06": 0.52}, {"nucleus": "¹⁷O", "count": 1, "role": "the one with the most spin in HSE06", "place_Å": "0.00 1.07 0.63", "neighbours": "1 B at 1.41 Å and 1 Hf at 2.25 Å", "spin_on_each_atom": {"HSE06": 0.751, "DD-PBE0": 0.771, "r²SCAN": 0.614, "PBEsol": 0.477}, "spin_in_its_sphere_in_HSE06": {"s": 0.012, "p": 0.628}, "isotropic_a_MHz": {"HSE06": -56.1, "DD-PBE0": -58.0, "r²SCAN": -81.4, "PBEsol": -22.4}, "core's_part_of_a_in_HSE06_MHz": 101, "axial_b_MHz": {"HSE06": -119, "DD-PBE0": -122, "r²SCAN": -98.2, "PBEsol": -74.0}, "principal_values_in_HSE06_MHz": [-294, 64.9, 61.1], "axis_of_b_in_HSE06": "1.00 0.00 0.00", "quadrupole_coupling_eQVzz/h_MHz": {"HSE06": -10.4, "DD-PBE0": -10.8, "r²SCAN": -7.16, "PBEsol": -3.81}, "η_in_HSE06": 0.53}, {"nucleus": "¹⁷O", "count": 2, "place_Å": "-1.98 0.51 2.17", "from_the_nearest_atom_with_the_most_spin_Å": 2.57, "neighbours": "1 Si at 1.63 Å and 2 Hf at 2.09 to 2.40 Å", "spin_on_each_atom": {"HSE06": 0.061, "DD-PBE0": 0.058, "r²SCAN": 0.079, "PBEsol": 0.08}, "spin_in_its_sphere_in_HSE06": {"s": 0.002, "p": 0.056}, "isotropic_a_MHz": {"HSE06": -12.2, "DD-PBE0": -12.4, "r²SCAN": -15.2, "PBEsol": -8.43}, "core's_part_of_a_in_HSE06_MHz": 9.12, "axial_b_MHz": {"HSE06": -11.2, "DD-PBE0": -10.6, "r²SCAN": -13.8, "PBEsol": -12.9}, "principal_values_in_HSE06_MHz": [-34.5, -1.11, -0.88], "axis_of_b_in_HSE06": "0.69 0.31 -0.65", "quadrupole_coupling_eQVzz/h_MHz": {"HSE06": 3.15, "DD-PBE0": 3.11, "r²SCAN": 3.02, "PBEsol": 2.92}, "η_in_HSE06": 0.72}, {"nucleus": "¹⁷O", "count": 2, "place_Å": "1.15 0.54 -1.39", "from_the_nearest_atom_with_the_most_spin_Å": 2.39, "neighbours": "1 B at 1.34 Å and 2 Hf at 2.19 to 2.31 Å", "spin_on_each_atom": {"HSE06": 0.065, "DD-PBE0": 0.061, "r²SCAN": 0.085, "PBEsol": 0.089}, "spin_in_its_sphere_in_HSE06": {"s": 0.001, "p": 0.058}, "isotropic_a_MHz": {"HSE06": -4.63, "DD-PBE0": -4.8, "r²SCAN": -8.93, "PBEsol": -3.54}, "core's_part_of_a_in_HSE06_MHz": 9.6, "axial_b_MHz": {"HSE06": -11.7, "DD-PBE0": -11.2, "r²SCAN": -14.7, "PBEsol": -14.5}, "principal_values_in_HSE06_MHz": [-28.1, 7.24, 6.93], "axis_of_b_in_HSE06": "0.08 0.32 0.94", "quadrupole_coupling_eQVzz/h_MHz": {"HSE06": -3.22, "DD-PBE0": -3.29, "r²SCAN": -2.72, "PBEsol": -2.3}, "η_in_HSE06": 0.4}, {"nucleus": "¹⁷⁷Hf", "count": 1, "place_Å": "0.00 0.55 2.81", "from_the_nearest_atom_with_the_most_spin_Å": 2.25, "neighbours": "7 O at 2.08 to 2.25 Å", "spin_on_each_atom": {"HSE06": -0.011, "DD-PBE0": -0.011, "r²SCAN": -0.01, "PBEsol": -0.008}, "spin_in_its_sphere_in_HSE06": {"p": -0.001, "d": -0.009}, "isotropic_a_MHz": {"HSE06": -16.6, "DD-PBE0": -16.6, "r²SCAN": -15.8, "PBEsol": -12.0}, "axial_b_MHz": {"HSE06": -0.84, "DD-PBE0": -0.84, "r²SCAN": -0.96, "PBEsol": -0.8}, "principal_values_in_HSE06_MHz": [-18.2, -15.7, -15.7], "axis_of_b_in_HSE06": "0.00 -0.13 0.99"}, {"nucleus": "¹⁷⁷Hf", "count": 1, "place_Å": "0.00 0.52 -3.40", "from_the_nearest_atom_with_the_most_spin_Å": 4.07, "neighbours": "8 O at 2.10 to 2.31 Å", "spin_on_each_atom": {"HSE06": 0.002, "DD-PBE0": 0.002, "r²SCAN": 0.003, "PBEsol": 0.004}, "spin_in_its_sphere_in_HSE06": {"d": 0.002}, "isotropic_a_MHz": {"HSE06": -8.2, "DD-PBE0": -7.94, "r²SCAN": -7.87, "PBEsol": -6.93}, "axial_b_MHz": {"HSE06": 0.87, "DD-PBE0": 0.81, "r²SCAN": 1.15, "PBEsol": 1.36}, "principal_values_in_HSE06_MHz": [-9.3, -8.84, -6.46], "axis_of_b_in_HSE06": "1.00 0.00 0.00"}, {"nucleus": "²⁹Si", "count": 2, "place_Å": "-3.26 0.52 1.14", "from_the_nearest_atom_with_the_most_spin_Å": 3.34, "neighbours": "4 O at 1.62 to 1.63 Å", "spin_on_each_atom": {"HSE06": -0.001, "DD-PBE0": -0.001, "r²SCAN": -0.002, "PBEsol": -0.001}, "spin_in_its_sphere_in_HSE06": {"p": -0.001}, "isotropic_a_MHz": {"HSE06": 2.4, "DD-PBE0": 2.3, "r²SCAN": 3.5, "PBEsol": 3.31}, "axial_b_MHz": {"HSE06": -0.34, "DD-PBE0": -0.34, "r²SCAN": -0.28, "PBEsol": -0.22}, "principal_values_in_HSE06_MHz": [2.82, 2.64, 1.72], "axis_of_b_in_HSE06": "0.98 0.15 -0.10"}, {"nucleus": "¹⁷⁷Hf", "count": 2, "place_Å": "-3.30 0.52 -1.82", "from_the_nearest_atom_with_the_most_spin_Å": 4.15, "neighbours": "8 O at 2.10 to 2.26 Å", "spin_on_each_atom": {"HSE06": -0.001, "DD-PBE0": -0.001, "r²SCAN": -0.002, "PBEsol": -0.001}, "spin_in_its_sphere_in_HSE06": {"d": -0.001}, "isotropic_a_MHz": {"HSE06": -1.75, "DD-PBE0": -1.7, "r²SCAN": -2.25, "PBEsol": -1.97}, "axial_b_MHz": {"HSE06": -0.07, "DD-PBE0": -0.07, "r²SCAN": -0.07, "PBEsol": 0.12}, "principal_values_in_HSE06_MHz": [-1.89, -1.71, -1.65], "axis_of_b_in_HSE06": "0.99 -0.10 -0.12"}], "agreement_between_methods": {"about": "Each is against HSE06. The overlap is 1 − Σ|s − s′|/Σ(|s| + |s′|) over all atoms, and is 1 where their spins are the same. The counts and the mean are over the shells above that have a principal value of 5 MHz or more in HSE06, and the mean is of the changes' sizes, in the principal value whose axis lies nearest to that of HSE06's largest. DD-PBE0 has nearly HSE06's share of exact exchange in this host, so their agreement is little test.", "DD-PBE0": {"overlap_of_the_atoms'_spins": 0.98, "shells_with_the_same_sign_of_a": "6 of 6", "same_strongest_shell": true, "mean_change_in_the_largest_principal_value_percent": 2}, "r²SCAN": {"overlap_of_the_atoms'_spins": 0.87, "shells_with_the_same_sign_of_a": "6 of 6", "same_strongest_shell": true, "mean_change_in_the_largest_principal_value_percent": 13}, "PBEsol": {"overlap_of_the_atoms'_spins": 0.74, "shells_with_the_same_sign_of_a": "6 of 6", "same_strongest_shell": true, "mean_change_in_the_largest_principal_value_percent": 21}}, "host_crystal": {"space_group": "I4_1/amd", "primitive_cell_Å": ["3.2906 3.2906 2.9854", "-3.2906 -3.2906 2.9854", "3.2906 -3.2906 -2.9854"], "supercell_matrix": [[3, 1, 1], [-1, 0, 2], [-2, -3, -2]], "nearest_image_Å": 13.7}, "run_times": ["a rough start in PBEsol or PBEsol+U, an HSE06 relaxation, and the couplings in HSE06 and then in the three other methods, in VASP (179 atoms): 10,655 s on 16 vCPUs (AMD EPYC)."]}